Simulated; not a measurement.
{"title": "On fluorinated monoclinic ZrO₂(-111), with 18.0 F per nm², one Zr atom takes 2 NMe₃", "sort": "ligand addition", "process": "A model of a step in thermal atomic layer etching. Materials and reagents are varied systematically, so this pair needn't be a known or workable etch.", "surface": "fluorinated monoclinic ZrO₂(-111), with 18.0 F per nm². The reacting atom is one of the top Zr atoms, chosen for its bonds to F. As prepared it has 5 F and 3 O as neighbours, of which 1 F is terminal. But the starting surface here is a rebuilt form that a search found, 0.85 eV below the prepared one in r²SCAN+rVV10, in which the Zr atom has already come out onto the surface, 6.4 Å from its site, and has 6 F as neighbours. An O and an F have also traded sites 8 Å from that atom, which gives 0.2 eV of that gain.", "notation": "Each energy is that of its equation's right side less the left, so it's negative where energy is released. What isn't in square brackets is a gas. NMe₃ is trimethylamine.", "series": [{"series": "On fluorides and fluorinated surfaces, a metal atom takes 2 NMe₃", "what_changes": "the surface", "here": "fluorinated monoclinic ZrO₂(-111), with 18.0 F per nm²"}, {"series": "On fluorinated monoclinic ZrO₂(-111), with 18.0 F per nm², one Zr atom takes 2 of a neutral base", "what_changes": "the ligand", "here": "NMe₃"}, {"series": "On fluorinated monoclinic ZrO₂(-111), with 18.0 F per nm², one Zr atom takes one NMe₃ after another", "what_changes": "their number", "here": 2}], "method": {"slab": "The slab was cut from the bulk crystal, with 3 trilayers, of which the lowest is held. Some of the top layer's O were each exchanged for two F, at places that were sought with the learned potential PET-MAD and ranked in r²SCAN+rVV10. That layer is an oxyfluoride, with about a quarter of the F below the surface. Its back has the same ending, which is held too. For this record DFT relaxed all but the 48 held atoms of the slab's 132 (Zr₃₆O₄₈F₄₈), in a periodic cell of 11.97 by 12.18 Å at 114° (1.33 nm²) that is 30 Å high.", "dft": "Plane-wave PAW DFT in our DFT code, with a cutoff of 570 eV (around which the plane waves fade out), the Γ point alone, Gaussian smearing of 0.02 eV and a dipole correction. Each gas is one molecule in a box, at the same cutoff. Structures were converged on r²SCAN+rVV10's own forces, to 0.03 eV/Å unless a doubt says otherwise, by our optimiser, in which a learned potential only chooses the next point. Each energy is then a single point with a search for lower electronic states, magnetic ones included. The values in HSE06-D3(BJ), rev-vdW-DF2, RPBE and ωB97M-V are such single points on r²SCAN+rVV10's structures, and not those methods' own minima or saddles. RPBE has no dispersion term, so can put a state that dispersion binds, as it does a large adsorbed molecule, far too high.", "search": "Each changed surface was searched with the potential PET-MAD-S 1.6, learned from r²SCAN without spin, with D3(BJ) added, in 432 to 768 relaxations from random starts, short hot dynamics, ligands placed anew and hops of anions. Only forms in which every ligand is whole and bonded to the reacting atom, and no other metal atom has moved by over 1.6 Å, were counted. Those counts include a deeper search, from new starts and with more moves of anions, for the starting surface, the surface with 1 NMe₃ on its Zr atom and the surface without its Zr atom and 4 F. The prepared surface stays the start unless DFT puts another form over 0.1 eV lower. For the surface with 1 NMe₃ on its Zr atom, DFT also relaxed a form that was found from another start, or on the matching slab of Hf. A further search began from a form of the state before that DFT had relaxed. The vacancy was also searched without the limit on moves, which found nothing over 0.1 eV below the given form. More starts were then made from these states' forms and their relatives' (with other ligands, or more or fewer, on this slab or a like one), and most were first relaxed and ranked with a second learned potential. Such a start led DFT to the given form of [the starting surface] and [the surface without its Zr atom and 4 F]. This record's counts and times leave out that ranking, and the starts that weren't kept. Molecules' shapes and spins were searched with the learned potential OrbMol-v2. DFT relaxed the lowest one or few of each, and its own lowest is given. A lower form may exist."}, "known_errors": ["This sort of step hasn't been checked against measurements on surfaces.", "A search with twice the effort and another seed led DFT to a form of one of the changed surfaces over 0.1 eV lower in 11 of 46 repeated cases (by up to 1.33 eV). Those repeats were made without any deeper search. On halides, slabs with 1.5 to 2.1 times the atoms changed 12 cases' energies by 0.076 eV on average (2.1% of their mean size), and by at most 0.22. VASP, on the same structures and where it found the same total moments, changed 26 cases' energies by 0.035 eV on average (1.3% of their mean size), and by at most 0.18. A finer k-mesh changed 24 cases' energies by 0.007 eV on average (0.2% of their mean size), and by at most 0.08.", "With two or more ligands on the atom, one search alone can miss a far lower form. ", "Molecules and crystals passed our check of the changes between like cases, against measured or tabulated enthalpies, which include the vibrations that these energies lack. r²SCAN+rVV10's mean errors, with their shares of the enthalpies' mean size, were 0.17 eV (5%) for 19 sublimations of halides, 0.10 eV (9%) for 13 gaseous dimers and adducts, 0.31 eV (33%) for 9 gas reactions that each exchange two to four F for Cl (half of it from InF₃ alone) and 0.33 eV (35%) for 4 reactions that form gaseous acetylacetonates. In the first two groups its values mostly lie above the enthalpies. On r²SCAN+rVV10's structures the four shares were 4, 8, 50 and 52% in HSE06-D3(BJ); 11, 10, 39 and 46% in rev-vdW-DF2; 43, 42, 41 and 53% in RPBE; 4, 5, 35 and 24% in ωB97M-V.", "Energies are electronic ones, extrapolated to no smearing, with no zero-point, thermal or entropy terms and no spin–orbit coupling. They hold for this slab and coverage, and the slab's size wasn't varied for this case.", "These are differences between minima. No barrier was calculated, nor any decomposition of the ligands, and each gas is the one written molecule, though some would condense or form larger ones."], "values": [{"quantity": "energy for the atom to leave as its plain halide", "definition": "[the starting surface] → [the surface without its Zr atom and 4 F] + ZrF₄", "eV": {"r²SCAN+rVV10": 2.66, "HSE06-D3(BJ)": 2.46, "rev-vdW-DF2": 2.09, "RPBE": 0.89, "ωB97M-V": 2.71}, "agreement": "The 4 methods with dispersion agree on the sign, and span 0.62 eV, or 23% of r²SCAN+rVV10's value. RPBE, without dispersion, has the same sign as r²SCAN+rVV10."}, {"quantity": "energy of the whole removal from this site", "definition": "[the starting surface] + 2 NMe₃ → [the surface without its Zr atom and 4 F] + ZrF₄(NMe₃)₂", "eV": {"r²SCAN+rVV10": 0.43, "HSE06-D3(BJ)": 0.51, "rev-vdW-DF2": 0.22, "RPBE": 0.09, "ωB97M-V": 0.5}, "agreement": "The 4 methods with dispersion agree on the sign, and span 0.29 eV, or 67% of r²SCAN+rVV10's value. RPBE, without dispersion, has the same sign as r²SCAN+rVV10."}], "notes": ["In 144 relaxations, from the site as it was prepared, the potential found no minimum for the Zr atom with 2 NMe₃ on it, or for a state on the way to it. Most often a ligand was no longer bonded to the reacting atom. So the values that need it aren't given.", "With 1 NMe₃, 1 of the surface's own O has changed site. That state's energy includes this, on which the methods can differ much."], "states": {"about": "All of these are r²SCAN+rVV10's, unless a key names another method. An atom's number is its place in the cell, and a bonded neighbour is any atom within about 1.3 times the sum of the covalent radii. A slab's gap and edges are those of the whole thin slab at its k-points, surface states and underside included, so they aren't the material's own. Where a molecule has no bound empty level, its LUMO is a state of its box. The dipole is the whole cell's, and is positive where its positive end is on top. Numbers differ from state to state. Positions are those of the reacting atom, its ligands and their bonded neighbours, or of the atoms around a vacancy, with the vacuum along +z.", "each": [{"state": "the starting surface", "formula": "Zr₃₆O₄₈F₄₈", "other_starts_relaxed_by_dft_lie_higher_by_eV": [0.19, 0.33, 0.33, 0.37, 0.37, 0.43, 0.43, 0.85], "bonded_neighbours_Å": {"Zr112": "F128 1.89, F131 1.89, F95 1.90, F124 2.22, F130 2.22, F127 2.24"}, "bonds_that_tie_it_to_the_surface_Å": {"Zr112": [2.22, 2.22, 2.24]}, "bader_charges_e": {"Zr112": 2.82}, "gap_eV": {"r²SCAN+rVV10": 4.6, "HSE06-D3(BJ)": 5.74}, "band_edges_from_the_vacuum_eV": {"r²SCAN+rVV10": {"highest_filled": -9.79, "lowest_empty": -5.18}, "HSE06-D3(BJ)": {"highest_filled": -10.65, "lowest_empty": -4.91}}, "dipole_e_Å": -0.2, "positions_Å": "F95 0.27 -3.77 18.82; Zr112 -0.48 -2.16 18.16; F124 -1.20 -0.70 16.65; F127 0.88 -2.41 16.40; F128 -1.99 -1.82 19.26; F130 -1.85 -3.40 16.92; F131 0.73 -0.84 18.77"}, {"state": "the surface with 1 NMe₃ on its Zr atom", "formula": "Zr₃₆C₃H₉NO₄₈F₄₈", "other_starts_relaxed_by_dft_lie_higher_by_eV": [0.3, 0.4, 0.46, 0.86, 0.88, 1.32, 1.44, 1.46, 1.47], "bonded_neighbours_Å": {"Zr112": "F121 1.90, F117 1.90, F130 2.07, F122 2.12, F115 2.15, N133 2.33"}, "bonds_that_tie_it_to_the_surface_Å": {"Zr112": [2.07, 2.12, 2.15]}, "ligands'_bonds_to_metal_atoms_Å": ["NMe₃: N133–Zr112 2.33"], "rise_from_its_starting_place_Å": -0.12, "bader_charges_e": {"Zr112": 2.82, "N133": -1.13, "sum over the ligands": 0.17}, "gap_eV": {"r²SCAN+rVV10": 4.57, "HSE06-D3(BJ)": 5.63}, "dipole_e_Å": 1.16}, {"state": "NMe₃", "formula": "C₃H₉N", "bader_charges_e": {"N1": -1.03}}, {"state": "the surface without its Zr atom and 4 F", "formula": "Zr₃₅O₄₈F₄₄", "other_starts_relaxed_by_dft_lie_higher_by_eV": [0.06, 0.09, 0.1, 0.12, 0.15, 1.17, 1.21, 1.3, 1.33, 1.37], "bonded_neighbours_Å": {"F123": "Zr105 1.89", "F126": "Zr111 1.89", "F121": "Zr102 1.89", "Zr105": "F123 1.89, F99 2.23, O92 2.12, O109 2.15, O89 2.19, O86 2.23, O79 2.25", "F124": "Zr106 1.90", "Zr112": "F127 1.88, F117 2.12, F100 2.24, F114 2.41, O85 2.06, O109 2.15, O89 2.16", "Zr106": "F124 1.90, F119 2.19, O88 2.11, O108 2.13, O85 2.16, O91 2.25, O80 2.30"}, "gap_eV": {"r²SCAN+rVV10": 4.55, "HSE06-D3(BJ)": 5.69}, "dipole_e_Å": 0.01, "positions_Å": "Zr105 8.45 9.46 14.56; Zr106 14.61 13.20 14.60; Zr112 11.37 10.92 15.24; F121 5.50 10.90 16.69; F123 8.24 9.57 16.44; F124 14.81 12.93 16.47; F126 4.81 7.33 17.01"}, {"state": "ZrF₄(NMe₃)₂", "formula": "ZrC₆H₁₈N₂F₄", "bonded_neighbours_Å": {"Zr1": "F2 1.94, F3 1.94, F4 1.95, F5 1.95, N19 2.49, N6 2.49"}, "bader_charges_e": {"Zr1": 2.75, "F2": -0.73, "F3": -0.73, "F4": -0.74, "F5": -0.74, "N6": -1.08, "N19": -1.08}, "homo_lumo_gap_eV": {"r²SCAN+rVV10": 5.92, "HSE06-D3(BJ)": 6.95}, "positions_Å": "Zr1 10.34 7.89 8.64; F2 11.72 7.04 7.57; F3 9.59 6.14 8.98; F4 9.13 8.82 7.42; F5 11.16 8.52 10.29; N6 8.36 8.36 10.08; C7 8.52 7.68 11.37; C8 7.14 7.88 9.42; C9 8.26 9.81 10.30; H10 8.61 6.61 11.20; H11 7.65 7.87 12.02; H12 9.42 8.04 11.87; H13 6.26 8.07 10.05; H14 7.02 8.39 8.47; H15 7.23 6.81 9.25; H16 9.17 10.17 10.79; H17 8.14 10.32 9.35; H18 7.40 10.05 10.94; N19 11.74 9.80 7.85; C20 11.19 11.05 8.38; C21 13.12 9.63 8.33; C22 11.74 9.85 6.38; H23 11.19 11.02 9.47; H24 10.16 11.18 8.02; H25 11.78 11.92 8.05; H26 13.75 10.46 7.98; H27 13.51 8.69 7.94; H28 13.12 9.60 9.41; H29 12.36 10.67 6.02; H30 10.72 9.98 6.02; H31 12.13 8.91 6.00"}, {"state": "ZrF₄", "formula": "ZrF₄", "bonded_neighbours_Å": {"Zr1": "F5 1.90, F3 1.90, F2 1.90, F4 1.90"}, "bader_charges_e": {"Zr1": 2.75, "F5": -0.69}}]}, "run_times": ["r²SCAN+rVV10 relaxation in our DFT code, with the learned potential PET-MAD choosing the steps, 40 runs (127 to 145 atoms): 41 to 336 s each on 16 vCPUs (AMD EPYC, AMD EPYC 9755, Intel Xeon).", "r²SCAN+rVV10 single point in our DFT code, with a search for lower electronic states, 40 runs (127 to 145 atoms): 79 to 359 s each on 16 vCPUs (AMD EPYC, AMD EPYC 9755, Intel Xeon, Intel Xeon 6975P-C).", "search for low forms with the learned potential PET-MAD and D3(BJ), 10 runs (127 to 145 atoms): 866 to 5,855 s each on 16 vCPUs (AMD EPYC, Intel Xeon).", "search for low forms with the learned potential PET-MAD and D3(BJ), 2 runs (132 atoms): 2,909 to 4,368 s each on 32 vCPUs (AMD EPYC, Intel Xeon).", "rev-vdW-DF2 single point in our DFT code, with a search for lower electronic states, 4 runs (127 to 145 atoms): 70 to 159 s each on 16 vCPUs (AMD EPYC, AMD EPYC 9755).", "RPBE single point in our DFT code, with a search for lower electronic states, 4 runs (127 to 145 atoms): 56 to 87 s each on 16 vCPUs (AMD EPYC, AMD EPYC 9755).", "HSE06-D3(BJ) single point in our DFT code, with a search for lower electronic states, 4 runs (127 to 145 atoms): 18 to 22 s each on one H100.", "ωB97M-V single point in our DFT code, with a search for lower electronic states, 4 runs (127 to 145 atoms): 46 to 72 s each on one H100.", "search for a molecule's low forms with the learned potential OrbMol-v2, 3 runs (5 to 31 atoms): 13 to 163 s each on 8 vCPUs (AMD EPYC, Intel Xeon).", "r²SCAN+rVV10 relaxation of a molecule in our DFT code, with the learned potential OrbMol-v2 choosing the steps, 3 runs (5 to 31 atoms): 17 to 63 s each on 16 vCPUs (AMD EPYC).", "r²SCAN+rVV10 single point of a molecule in our DFT code, with a search for lower electronic states, 2 runs (5 to 13 atoms): 40 to 44 s each on 8 vCPUs (AMD EPYC).", "rev-vdW-DF2 single point of a molecule in our DFT code, with a search for lower electronic states, 2 runs (5 to 13 atoms): 20 to 22 s each on 8 vCPUs (AMD EPYC).", "RPBE single point of a molecule in our DFT code, with a search for lower electronic states, 2 runs (5 to 13 atoms): 11 to 12 s each on 8 vCPUs (AMD EPYC).", "HSE06-D3(BJ) single point of a molecule in our DFT code, with a search for lower electronic states (13 atoms): 30 s on 8 vCPUs (AMD EPYC).", "ωB97M-V single point of a molecule in our DFT code, with a search for lower electronic states (13 atoms): 89 s on 8 vCPUs (AMD EPYC).", "r²SCAN+rVV10 single point of a molecule in our DFT code, with a search for lower electronic states (31 atoms): 108 s on 16 vCPUs (Intel Xeon).", "rev-vdW-DF2 single point of a molecule in our DFT code, with a search for lower electronic states (31 atoms): 36 s on 16 vCPUs (AMD EPYC).", "RPBE single point of a molecule in our DFT code, with a search for lower electronic states (31 atoms): 39 s on 16 vCPUs (AMD EPYC).", "HSE06-D3(BJ) single point of a molecule in our DFT code, with a search for lower electronic states (31 atoms): 16 s on one H100.", "ωB97M-V single point of a molecule in our DFT code, with a search for lower electronic states (31 atoms): 26 s on one H100.", "HSE06-D3(BJ) single point of a molecule in our DFT code, with a search for lower electronic states (5 atoms): 12 s on one H200.", "ωB97M-V single point of a molecule in our DFT code, with a search for lower electronic states (5 atoms): 14 s on one H200."]}